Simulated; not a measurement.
{"formula": "Sr2Au3In2", "space_group": "Cmcm", "property": "optical response and colour of a metal", "method": {"name": "r²SCAN", "program": "dft", "known_error": "In our tests on 21 metals, its reflectance near 633 nm missed the measured one by 4 percentage points in the median, but by 19 to 28 in copper, TiN and AuAl₂, and in an earlier test by 38 in VN."}, "notes": ["The spectrum is that of independent particles, without local fields or spin–orbit coupling. The free electrons' damping isn't calculated, but taken as 0.1 eV. The transitions between bands are smeared by 0.1 eV, and their lifetimes, which would smooth peaks and dips, are left out.", "A reflectance is a flat surface's at normal incidence, and the colour is that of its mirror reflection in daylight. They and ε are means over polarisations. The film is free-standing and has that mean ε, and the sunlight is AM1.5G. The sphere is far smaller than the wavelength, and a value for a range is a mean over photon energy. The dip is the lowest clear local minimum from 390 to 750 nm, and its place is only rough.", "r²SCAN puts the filled d bands of Au too high, so any transitions from them begin too low, in a true metal by some tenths of an eV.", "The lowest plasmon is taken as the first energy at which ε₁ rises through zero with an ε₂ under 2, or under 5 if that zero is sharp. The strongest peak of energy loss can lie far higher. Over 8 eV ε₁ often grazes zero, so the plasmon can be many eV wide, and another zero could have counted. Its energy hasn't been tested against measurement."], "values": {"unscreened_plasma_energy_of_free_electrons_eV": 3.54, "least_unscreened_plasma_energy_over_polarisations_eV": 3.13, "polarisation_of_plasmon_and_onset": "along a", "lowest_plasmon_eV": 10.14, "interband_onset_eV": null, "reflectance_percent": {"450 nm": 52, "550 nm": 53, "633 nm": 54, "650 nm": 55}, "permittivity_at_633_nm": {"ε1": -5.3, "ε2": 13}, "dip_in_reflectance": {"wavelength_nm": 420, "reflectance_percent": 51}, "interband_ε2": {"0.5 eV": 75, "0.75 eV": 48, "1 eV": 32, "1.25 eV": 25, "1.5 eV": 20, "2 eV": 13, "3 eV": 11, "5 eV": 4.4}, "plasmonic_quality_−ε1/ε2_at_633_nm": 0.39, "colour_CIELAB": {"L*": 78, "a*": 0, "b*": 1, "C*": 1}, "sunlight_absorbed_by_an_opaque_piece_percent": 39, "daylight_through_a_10_nm_film_percent": 33, "width_of_hyperbolic_range_eV": 0.0, "absorption_of_a_small_sphere_in_water_um2_per_um3": {"400 to 700 nm": 21, "700 to 1350 nm": 6.6}, "mean_interband_ε2_from_800_to_2500_nm": 37}, "structure": {"cell": {"a": 4.485, "b": 20.299, "c": 7.942}, "sites": [["Sr", "4c", 0, 0.056, 0.25], ["Sr", "4c", 0, 0.8525, 0.25], ["Au", "4c", 0, 0.2261, 0.25], ["Au", "8f", 0, 0.4387, 0.0662], ["In", "8f", 0, 0.3077, 0.5536]], "relaxed_in": "r²SCAN", "starting_structure": "a calculated one from the Alexandria database"}, "ground_state": {"method": "r²SCAN", "program": "dft", "energy_above_hull_meV_per_atom": 3, "magnetic_order": "none"}, "notes_on_the_results": {"notes": ["The free electrons' plasma energy is 3.54 eV (4.0 along a, 3.1 along b and 3.5 along c). The plasmon is given for light polarised along a, where the crystal conducts best. That polarisation's ε₁ first rises through zero at 2.01 eV, but with an ε₂ of 7.6 that is too damped to count as a plasmon. The lowest zero that is sharp, or has little loss, is the plasmon at 10.14 eV.", "For light polarised along a, the ε₂ of the transitions between bands is already over 1 at 0.3 eV, the lowest energy that is looked at, so no onset is given. A clear window, in which it stays under 1 just above the plasmon, is looked for only where the plasmon lies under 5 eV.", "At 633 nm, by axis, ε is −0.83 + 7.5i along a, −13 + 18i along b and −2.5 + 15i along c. Depending on the polarisation, it reflects 40% along a, 68% along b and 53% along c, a contrast of 28 points.", "The absorption of a small sphere of it in water has no strong, clear peak between 0.5 and 5 eV, but rises to 100 μm² per μm³ by 5 eV. The sphere's plasmon needs ε₁ near −3.5 and a small ε₂.", "From 4.22 eV to 5.17 eV, ε₁ is negative for one polarisation and positive for another, and that is the widest of several such stretches. But to count as hyperbolic it has to be larger in size than ε₂ in both, and no such range is 0.05 eV wide. Within that stretch it comes nearest at 4.44 eV, where ε is 0.64 + 5.2i along a, −1.3 + 4.9i along b and −3.0 + 4.1i along c."]}, "run_times": {"this_property": ["r²SCAN single point with independent-particle optics (14 atoms, 200 k-points, 100-point k-mesh for the optics, 225 bands, k·p interpolation between the k-points): 64 s on 16 vCPUs (AMD EPYC)."]}}